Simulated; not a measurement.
{"formula": "RaY2PdO5", "space_group": "P4/mbm", "property": "spin–orbit splittings at the band edges", "method": {"name": "r²SCAN with spin–orbit coupling", "program": "dft", "known_error": "In our tests on 11 semiconductors with no atom heavier than tellurium, r²SCAN's split-off energies were typically 5% under the measured ones (in Carrier and Wei, arXiv:cond-mat/0403409), while its gaps are usually too narrow, and its spin splittings have had only one test against measurement (Sakano et al., arXiv:1205.3005)."}, "notes": ["The bands, and so the gap, were made self-consistent with spin–orbit coupling, with no atom moved.", "The crystal has an inversion, which with time reversal keeps every level twofold, so no band's spins are split.", "Coordinates of k are in the reciprocal axes of the conventional cell.", "The remaining notes are on the crystal's structure and ground state.", "Nearly all the compounds of Ra from which the hull is built are copies of like elements' compounds, so a missing competing phase is likelier than usual.", "In our tests on compounds of Rh, Ir, Pd, Pt or Au with oxygen or a halogen, the gap in r²SCAN was typically 30 to 50% narrower than HSE06's, which may itself be too wide."], "structure": {"cell": {"a": 6.57, "c": 5.903}, "sites": [["Ra", "2a", 0, 0, 0], ["Y", "4h", 0.1738, 0.6738, 0.5], ["Pd", "2d", 0, 0.5, 0], ["O", "2b", 0, 0, 0.5], ["O", "8k", 0.3613, 0.8613, 0.2613]], "relaxed_in": "r²SCAN", "starting_structure": "a guess, made by putting other elements into another crystal's structure, with its cell estimated from like compounds, by learned potentials and a fit to DFT's volumes"}, "values": {"r²SCAN_gap_without_the_coupling_eV": 2.43, "r²SCAN_gap_with_the_coupling_eV": 2.41, "valence_top_at": "Z", "conduction_bottom_at": "near k = (0.29, 0.29, 0.5)", "valence_spin_splitting_meV": 0, "valence_spin_splitting_coefficient_α_eV_Å": 0, "conduction_spin_splitting_meV": 0, "conduction_spin_splitting_coefficient_α_eV_Å": 0}, "ground_state": {"method": "r²SCAN", "program": "dft", "energy_above_hull_meV_per_atom": 3, "magnetic_order": "none"}, "notes_on_the_results": {"notes": ["Without the coupling, the valence edge at Z has three levels within 5.7 meV. With it, the second pair of levels there lies 7.4 meV lower than the first, and the third 58 meV lower. The closest fit to one threefold level has a split-off energy of 54 meV. That doesn't count as a value, since without the coupling another level lies only 260 meV beyond them, and may be among those pairs.", "Without the coupling, the conduction edge isn't a threefold level that lies clear of the other bands, so it gets no split-off energy."]}, "run_times": {"this_property": ["r²SCAN+SOC single point with band energies (18 atoms, 36 k-points, with a search for the band edges over many further k-points): 5.5 min on 16 vCPUs (Intel Xeon)."]}}